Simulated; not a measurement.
{"formula": "YPu2F11", "space_group": "Ibam", "property": "magnetic ordering temperature, exchange couplings and magnons", "method": {"name": "r²SCAN+U (U = 1 eV on Pu) fit to collinear orders' energies, with a classical Monte Carlo", "program": "The DFT code and UppASD 6.0.2", "known_error": "Our tests had too few crystals with such spins to give its error."}, "notes": ["The couplings are from the energies of collinear orders, with the relaxed crystal held. 13 runs were made, in cells of up to 56 atoms. The k-meshes have 16 to 27 points.", "The Curie–Weiss temperature is much rougher than an ordering temperature, and can have the wrong sign where couplings compete.", "With the same couplings, quantum spins S would have mean-field and Curie–Weiss temperatures (S + 1)/S times as large as these classical ones.", "With a U the couplings and magnons may still be too strong. Classical spins order too low, which can hide that in the temperature.", "The remaining notes are on the crystal's structure and ground state.", "With spin–orbit coupling a gap in r²SCAN+U is usually too narrow, so it needn't be nearer the real one than the gap without.", "r²SCAN+U can choose the wrong magnetic order, or give one to a crystal that really has none."], "caution": "Some of these results are doubtful; see the notes after them.", "values": {"neel_temperature_K": null}, "structure": {"cell": {"a": 8.279, "b": 10.418, "c": 10.767}, "sites": [["Y", "4a", 0, 0, 0.25], ["Pu", "8j", 0.147, 0.318, 0], ["F", "4d", 0.5, 0, 0], ["F", "8j", 0.128, 0.7118, 0], ["F", "16k", 0.0897, 0.1724, 0.1404], ["F", "16k", 0.218, 0.0692, 0.3629]], "relaxed_in": "r²SCAN+U (U = 1 eV on Pu)", "starting_structure": "a calculated one from the Alexandria database"}, "ground_state": {"method": "r²SCAN+U", "program": "dft", "energy_above_hull_meV_per_atom": 48, "magnetic_order": "antiferromagnetic"}, "notes_on_the_results": {"notes": ["Because of the f moments of Pu, none of the figures below is given as a value.", "They are fitted to E = −Σ J e·e over pairs of unit vectors, so a positive J favours parallel spins. There are 7 couplings, out to 7.0 Å, which take in those of longer bonds. Of the couplings, 3 are too small to tell from none, and taken as none. The fit misses the energies by 0.01 meV per spin, where those energies span 2.4 meV per spin. The spins are Pu 4.0 μB, by the orders' net moments. Spin–orbit coupling is left out, and the functional describes the f moments of Pu badly, so what follows may be far from the truth.", "The chief couplings in meV, each with the first atom's number of such neighbours and how their spins lie: Pu–Pu −0.26 (2 at 4.38 Å, opposed), −1.84 (1 at 4.51 Å, opposed), +0.01 (2 at 5.91 Å, parallel), +0.01 (2 at 6.58 Å, opposed).", "All of one atom's couplings add up to: Pu +2.36 meV. In such a sum each counts as positive where it favours this order. In the model, parallel spins lie 2.3 meV per spin above this order, with the structure held.", "In the model this order is stable against every small turn, so no spiral, canting or other order lies lower.", "In a classical Monte Carlo (UppASD) it orders at 2.0 K, against 9.1 K in mean field. In one direction its order has next to no stiffness, since its layers or chains are hardly coupled or since couplings cancel, and a lone layer or chain of such spins never quite orders. So the Monte Carlo's figure is only an estimate: the temperature at which the order spreads across the finite sample that was simulated, or across one of its layers. Whether and where the real crystal orders would depend on its anisotropy and on quantum fluctuations, which are left out. The Curie–Weiss temperature is −9.0 K for these classical spins.", "Magnons, by UppASD's linear spin-wave theory without anisotropy: their band is 0.99 meV wide, and long waves travel at 0.38 km/s in the fastest direction and 0.05 in the slowest.", "The remaining notes are on the crystal's structure and ground state.", "The ground state's moments on plutonium are the spins alone, without the orbital moments that spin–orbit coupling brings. The real moments on plutonium, and their order, may be quite different, or they may vanish."]}, "run_times": {"this_property": ["r²SCAN+U single point, 3 runs (28 atoms, 3×3×3 k-mesh, spin-polarised): 51 to 76 s each on 4 vCPUs (AMD EPYC), summing to 3.1 min.", "r²SCAN+U single point, 10 runs (spin-polarised): from 17 s (28 atoms, 3×3×3 k-mesh) to 83 s (56 atoms, 16 k-points) on 16 vCPUs, summing to 8.2 min.", "UppASD, classical Heisenberg Monte Carlo temperature scan with the model's ground state and spin waves (4 spins and 14 couplings per cell, supercells of some thousands of spins): 26 s on 16 vCPUs (AMD EPYC).", "Together these used 2.5 vCPU-hours."]}}